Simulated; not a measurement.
{"formula": "C12H8Br2S", "space_group": "Pc", "property": "Bader charges", "method": {"name": "r²SCAN+rVV10, with Bader's analysis of the density", "program": "our DFT code", "known_error": "In our tests on over 100 crystals, our DFT code's and VASP's mean charges of an element differed by 0.01 e in the median, and by about 0.3 e at most, in perchlorates, where our DFT code's match a calculation with all the electrons."}, "notes": ["Sites are numbered by element in the order of the structure's list, and are given only where an element's atoms differ by 0.05 e or more.", "A Bader charge is not an oxidation state: in a salt it's usually smaller, and in an alloy it also counts how the atoms share the space.", "Our own script averages the atoms' charges, and gives any maximum of the density on a bond between two like atoms of a non-metal or metalloid to those atoms.", "The remaining notes are on the crystal's structure and ground state.", "In a crystal of molecules, the gap in r²SCAN+rVV10 was typically 35 to 45% narrower than by G₀W₀ in our tests."], "structure": {"cell": {"a": 3.893, "b": 14.541, "c": 9.849, "beta": 96.4}, "sites": [["C", "2a", 0, 0.0071, 0], ["C", "2a", 0.0744, 0.155, 0.4647], ["C", "2a", 0.1368, 0.0772, 0.5451], ["C", "2a", 0.3578, 0.3356, 0.9381], ["C", "2a", 0.5432, 0.3281, 0.0657], ["C", "2a", 0.5586, 0.4856, 0.0248], ["C", "2a", 0.6081, 0.2428, 0.1386], ["C", "2a", 0.6582, 0.417, 0.1145], ["C", "2a", 0.7277, 0.0653, 0.2958], ["C", "2a", 0.7945, 0.0125, 0.8752], ["C", "2a", 0.8103, 0.2341, 0.2582], ["C", "2a", 0.8696, 0.1506, 0.3382], ["H", "2a", 0.0494, 0.0685, 0.0616], ["H", "2a", 0.1877, 0.2205, 0.4988], ["H", "2a", 0.2976, 0.0821, 0.6421], ["H", "2a", 0.4774, 0.183, 0.0912], ["H", "2a", 0.5641, 0.0597, 0.1999], ["H", "2a", 0.6826, 0.078, 0.841], ["H", "2a", 0.8096, 0.429, 0.2117], ["H", "2a", 0.9431, 0.2946, 0.3027], ["S", "2a", 0.325, 0.4463, 0.8774], ["Br", "2a", 0.1606, 0.2396, 0.8298], ["Br", "2a", 0.6646, 0.3895, 0.5454]], "relaxed_in": "r²SCAN+rVV10", "starting_structure": "a measured one from the Crystallography Open Database"}, "values": {"mean_charges_e": {"C": -0.06, "H": 0.05, "S": 0.36, "Br": -0.02}, "charges_of_unlike_sites_e": {"C1": -0.04, "C2": -0.05, "C3": -0.03, "C4": -0.29, "C5": 0.07, "C6": -0.3, "C7": -0.03, "C8": 0.05, "C9": -0.03, "C10": -0.03, "C11": -0.03, "C12": 0.0}, "mean_basin_volumes_Å3": {"C": 10.9, "H": 6.5, "S": 23.9, "Br": 34.8}}, "ground_state": {"method": "r²SCAN+rVV10", "program": "our DFT code", "energy_above_hull_meV_per_atom": 215, "magnetic_order": "none"}, "run_times": {"this_property": ["Our DFT code, r²SCAN+rVV10 single point with Bader charges (46 atoms, 80 k-points): 37 s on 16 vCPUs (AMD EPYC)."]}}